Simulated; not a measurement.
{"formula": "Cu4O3", "space_group": "I4_1/amd", "property": "band gap and magnetic moments under pressure", "method": {"name": "r²SCAN, from cells of slightly less and more volume with the shape and atoms relaxed, at 0 K", "program": "dft", "known_error": "In our tests of r²SCAN on nine mostly stiff crystals without moments, the gap's dE/d ln V was on average 1.0 eV from the measured one and its dE/dP 7 meV per GPa, though a soft crystal's error per GPa can be many times that, and those tests say nothing of a magnet's slopes."}, "notes": ["The remaining notes are on the crystal's structure and ground state.", "r²SCAN binds monovalent Cu in oxides too weakly against divalent Cu and the metal, by about 0.1 eV for each Cu atom in our test against measurement. So it makes Cu₂O unstable against CuO and Cu, though the real one is stable.", "r²SCAN can choose the wrong magnetic order, or give one to a crystal that really has none."], "caution": "Some of these results are doubtful; see the notes after them.", "structure": {"origin_choice": 2, "cell": {"a": 5.799, "c": 9.845}, "sites": [["Cu", "8c", 0, 0, 0], ["Cu", "8d", 0, 0, 0.5], ["O", "4a", 0, 0.75, 0.125], ["O", "8e", 0, 0.25, 0.1366]], "relaxed_in": "r²SCAN", "starting_structure": "a measured one from the Crystallography Open Database"}, "values": {"gap_slope_with_pressure_meV_per_GPa": 7.5, "gap_slope_with_log_volume_eV": -0.99, "least_direct_gap_slope_with_log_volume_eV": -1.02, "log_moment_slope_with_log_volume": 0.06, "hydrostatic_bulk_modulus_GPa": 132}, "ground_state": {"method": "r²SCAN", "program": "dft", "energy_above_hull_meV_per_atom": 13, "band_gap_eV": 0.61, "magnetic_order": "antiferromagnetic"}, "notes_on_the_results": {"notes": ["With 2% less and more volume (steps of 0.02 in ln V), and the shape and atoms relaxed, in the same magnetic order, the pressure changes by +2.76 and −2.54 GPa, which is a bulk modulus of 132 GPa. Each 1% of volume changes a by 0.49% and c by 0.02%.", "The r²SCAN gap changes by +19 meV when squeezed and by −21 meV when stretched, so dE/d ln V is −0.99 eV and dE/dP is 7.5 meV per GPa.", "The least direct gap changes by +20 meV when squeezed and by −21 meV when stretched, so its dE/d ln V is −1.02 eV and its dE/dP is 7.7 meV per GPa.", "The integral of the spin density's size, which is 0.24 μB per atom, changes by −0.14% when squeezed and by +0.09% when stretched, so d ln m/d ln V is 0.06.", "A slope of under 1 eV in the volume is within the method's error, so even its sign is unsure.", "The remaining notes are on the crystal's structure and ground state.", "In its magnetic order, a distortion strains the crystal by up to 0.4% and shifts atoms by up to 0.02 Å, which is averaged out in the structure that is given.", "Without a U, the gap in r²SCAN of a compound with moments on an open d shell can be several times too narrow."]}, "run_times": {"this_property": ["r²SCAN relaxation in a fixed cell, 6 runs (28 atoms, 128 k-points, spin-polarised, 3 steps): 88 s to 4.8 min each on 16 vCPUs, summing to 14 min.", "r²SCAN single point with band energies, 3 runs (28 atoms, 128 k-points, bands at 36 k-points, spin-polarised): 72 s to 2.0 min each on 16 vCPUs, summing to 5.1 min.", "Together these used 5.2 vCPU-hours."]}}